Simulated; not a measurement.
{"formula": "CuHg2InS4", "space_group": "Pmn2_1", "property": "point defect", "of": {"defect": "Co on Cu's site"}, "method": {"name": "r²SCAN supercell at one k-point, searched from several starting structures in PBEsol, corrected for its size, and set against HSE06's band edges", "program": "VASP 6.6.1, with our DFT code for the band edges and the permittivity, and pydefect 0.10.1 for the correction", "known_error": "Twenty-nine levels of Ti to Cu, nearly all in tetrahedral semiconductors, were 0.2 eV from measured ones on average, but both in gaps of over 3.5 eV were 0.8 too high; formation energies were 0.5 eV off for Schottky and Frenkel pairs, nearly all in halides, and a like calculation of neutral oxygen vacancies was 0.8 eV off; those tests had no host whose gap r²SCAN closes."}, "notes": ["Charges from +4 to −2 were calculated, in a supercell of 48 atoms whose images lie 9.7 Å apart. There, at one mean-value k-point, away from Γ, VASP relaxed 34 defect structures with PBEsol, and then, with r²SCAN, the best at each charge that the defect held. A relaxation stops, often at its first step in the second functional, once it is predicted to gain under 4 meV more in the first or 8 meV in the second, and that gain is counted. One that runs out of steps may have up to 50 meV left. The size correction (after Kumagai and Oba) uses a static permittivity of 15.2 to 17.7 by axis, from our DFT code's perturbation theory with r²SCAN. That functional gives this crystal next to no gap, so the permittivity is a rough one, from a coarse k-mesh that avoids the points of high symmetry.", "Only the nearest neighbours are listed, so longer bonds may be left out.", "The remaining notes are on the crystal's structure and ground state.", "r²SCAN puts Cu's and Ag's filled d levels too high, so such a compound's gap is typically 0.6 to 1.1 eV too narrow, and can close."], "caution": "Some of these results are doubtful; see the notes after them.", "structure": {"cell": {"a": 8.022, "b": 7.059, "c": 6.648}, "sites": [["Cu", "2a", 0, 0.1621, 0], ["Hg", "4b", 0.2488, 0.3318, 0.4942], ["In", "2a", 0, 0.8377, 0.4979], ["S", "2a", 0, 0.1577, 0.6538], ["S", "2a", 0, 0.8601, 0.1239], ["S", "4b", 0.2359, 0.3202, 0.1069]], "relaxed_in": "r²SCAN", "starting_structure": "a calculated one from the Alexandria database"}, "values": {"host_band_gap_eV": 0.72, "stable_charges": [1, 0], "further_charges_may_be_stable": true, "transition_levels": [{"charges": "+1/0", "above_valence_band_eV": null, "below_conduction_band_eV": null}], "formation_energy_with_fermi_level_at_valence_band_top_eV": {"+1": -0.37, "0": null}, "formation_energy_with_fermi_level_in_mid_gap_eV": -0.01, "growth_for_these_energies": {"favours_the_defect": "most", "chemical_potentials_from_elements_at_0_K_eV": {"Co": -0.69, "Cu": -0.31}, "in_equilibrium_with": ["the phases into which the crystal would decompose, in its place", "elemental Hg", "solid HgS from the Materials Project", "solid CuInS₂ from the Materials Project", "solid CuCo₂S₄ from the Materials Project", "solid HgIn₂S₄ from the Materials Project"]}, "unpaired_electrons": {"+1": 3}}, "ground_state": {"method": "r²SCAN", "program": "our DFT code", "energy_above_hull_meV_per_atom": 15, "magnetic_order": "none"}, "notes_on_the_results": {"notes": ["Aligned by the mean electrostatic potential, HSE06's valence-band top lies 0.53 eV below r²SCAN's, and its conduction-band bottom 0.18 eV above r²SCAN's, whose gap is 0.01 eV with the supercell's settings. Since its bands meet or nearly do, r²SCAN's edges needn't be the same states as HSE06's, so whatever rests on them is rough. Spin–orbit coupling is left out, and may narrow that gap by up to a few tenths of an eV. Unless it is said below, a deep level stays put while those edges move, so its depth changes by that edge's shift.", "The level (+1/0) isn't given: a further electron may well be held like the one before it, but this method can't show how deeply. It isn't known whether the defect can turn negative.", "At a charge of +1, with three unpaired electrons and 87% of the atoms' spin on one Co, it has 4 S at 2.30 Å, where Cu had 4 S at 2.30 Å.", "These energies put the crystal 15 meV per atom above its competing phases of other formulas, which is within the functional's error, so it is taken as level with them, which narrows the chemical potentials' range or fixes them.", "Where Co has a partly filled d or f shell, its levels are less sure, since r²SCAN misplaces such a shell. At a charge of +2 a state with two unpaired electrons lay lowest in PBEsol, but had some of its charge in a band. So the one that was kept, with no unpaired electrons, may be an excited state, and that charge more stable than it seems.", "These further numbers aren't settled. By r²SCAN's own states, at +4, +2, +1, 0, −1 and −2, (+1/0) lies 0.40 eV inside the conduction band.", "These numbers aren't settled, and are only for information. With the Fermi level at the valence-band top, the formation energy came out at 1.73 eV at a charge of +4 and 0.35 eV or less at 0. A bound isn't a run's energy, but that of the next charge with a weakly bound carrier added.", "With the Fermi level at the valence-band top, the formation energy is 0.84 eV at a charge of +2 and 4.96 eV at −2. By these runs those charges are never stable, and in a larger cell the defect may not keep them.", "With the Fermi level less than 0.37 eV above the valence-band top its energy is below zero, so it would form until it had pushed the Fermi level back."]}, "run_times": {"this_property": ["Our DFT code, r²SCAN single point (16 atoms, 36 k-points): 11 s on 4 vCPUs (AMD EPYC 9R45).", "Our DFT code, HSE06 single point, 2 runs (16 atoms, 54 k-points): 1.8 to 2.6 min each on 16 vCPUs (AMD EPYC).", "Our DFT code, HSE06 single point with band energies (16 atoms, 54 k-points, bands at 4 k-points): 7.6 min on 16 vCPUs (AMD EPYC).", "Our DFT code, r²SCAN single point with band energies (16 atoms, 54 k-points, bands at 4 k-points): 28 s on 4 vCPUs (Intel Xeon 6975P-C).", "Our DFT code, r²SCAN DFPT permittivity and Born charges with their ground state (16 atoms, 36 k-points): 22 min on 4 vCPUs (AMD EPYC 9R45).", "Our DFT code, r²SCAN DFPT Γ-point phonons with their ground state (16 atoms, 36 k-points): 38 min on 16 vCPUs (AMD EPYC).", "pydefect, finite-size charge corrections, 35 runs: 1 to 2 s each on 4 vCPUs, summing to 64 s.", "Its runs, timed or not, include those on the perfect crystal, and any on an element, but not those behind its hull of competing phases."]}}